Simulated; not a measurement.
{"formula": "Ca2PtSi2", "space_group": "C2/m", "property": "electric field gradients and quadrupole couplings", "method": {"name": "r²SCAN", "program": "dft", "known_error": "These runs use's own PAW data, which differ from the ground state's."}, "notes": ["The gradients are for atoms at rest. Vzz is the tensor's principal value of largest size. A coupling is the size of eQVzz/h, for the isotope's tabulated quadrupole moment Q (Stone, IAEA, INDC(NDS)-0833, 2021). A site's number counts its element's sites in the structure's order.", "Spin–orbit coupling is left out, which can move the gradients at and beside Pt. In our tests it moved some heavy elements' by next to nothing, and Bi's in Bi₂Se₃ by over half.", "We haven't compared a gradient at Pt with measurement, so the known error doesn't cover it."], "caution": "Some of these results are doubtful; see the notes after them.", "values": {"sites": {"Ca1": {"Vzz_1e21_V_per_m2": -1.01, "asymmetry": 0.27, "isotope": "43Ca", "quadrupole_coupling_size_MHz": 0.999, "highest_NQR_line_MHz": 0.213}, "Ca2": {"Vzz_1e21_V_per_m2": -0.98, "asymmetry": 0.36, "isotope": "43Ca", "quadrupole_coupling_size_MHz": 0.972, "highest_NQR_line_MHz": 0.205}, "Pt": {"Vzz_1e21_V_per_m2": 22.0, "asymmetry": 0.27, "Vzz_axis": "towards a neighbouring Si"}, "Si1": {"Vzz_1e21_V_per_m2": -3.33, "asymmetry": 0.94}, "Si2": {"Vzz_1e21_V_per_m2": 1.79, "asymmetry": 0.11}}}, "structure": {"cell": {"a": 10.545, "b": 4.311, "c": 10.384, "beta": 118.86}, "sites": [["Ca", "4i", 0.0042, 0, 0.324], ["Ca", "4i", 0.1918, 0, 0.11], ["Pt", "4i", 0.2707, 0, 0.6492], ["Si", "4i", 0.3545, 0, 0.4464], ["Si", "4i", 0.4926, 0, 0.1132]], "relaxed_in": "r²SCAN", "starting_structure": "a calculated one from the Open Quantum Materials Database"}, "ground_state": {"method": "r²SCAN", "program": "dft", "energy_above_hull_meV_per_atom": 33, "magnetic_order": "none"}, "notes_on_the_results": {"notes": ["By Löwdin's projections in the DFT code, Pt's d orbitals hold 9.00 electrons, and dxy + dx²−y² − (dxz + dyz)/2 − dz² is −0.04, with z along the axis of Vzz. These counts move charge from anions to cations, so they compare only between sites with like neighbours, and to about 0.03 electron. A positive imbalance makes Vzz more positive, but uneven p orbitals, which aren't counted, often outweigh it.", "The gradient at Pt is what is left of large parts that cancel.", "At Ca1, Ca2, Si1 and Si2, a coarser mesh of k-points may change the gradient by up to a quarter, or by 0.04 × 10²¹ V/m² where it is small.", "Where the asymmetry is near 1, Vzz's sign and axis say little."]}, "run_times": {"this_property": ["r²SCAN single point with electric field gradients (10 atoms, 2,304 k-points): 54 s on 16 vCPUs (Intel Xeon).", "r²SCAN single point with electric field gradients on a coarser k-mesh as a check (10 atoms, 960 k-points): 61 s on 4 vCPUs (Intel Xeon).", "r²SCAN single point (10 atoms, 480 k-points): 13 s on 16 vCPUs (AMD EPYC).", "Together these used 22 vCPU-minutes."]}}